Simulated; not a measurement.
{"series": "A molecule breaks one of a surface atom's bonds (the proton's relay: none; the surface: Si(110), with one H on each top Si atom; the site: 1; the bond: to *SiH (a chain bond); the atom's end groups: F₂; the atom's bonds to the solid: 2; the earlier steps: 1 × HF)", "what_changes": "the etchant", "about": "These values are gathered from the members' own records, and the series may have further members that aren't given here. A pair of members is compared in the methods that have both. The methods disagree on it if two put it in opposite orders, each by more than any stated margin, and it's otherwise too close to tell if one is within that margin. Signs are counted likewise. A percentage is null where the mean size is within the margin. Agreement between methods doesn't show that they're right.", "quantities": [{"quantity": "the barrier from the lowest earlier minimum on the surface to the saddle, in eV", "methods_and_checks": [{"for": ["F₂", "HCl", "HF"], "about": "Plane-wave PAW DFT on slabs in VASP 6.6.1, with no zero-point terms. A learned potential proposed the structures, r²SCAN+rVV10 converged them, and any other method is a single point on those. Where 17 saddles from the same search were set against experiments, mostly for small molecules on silicon and metals, r²SCAN+rVV10's energy from the gas was off by 0.38 eV on average (70% of their mean size), and too low in 16. Against seven measured activation energies of eliminations from silanes, halodisilanes and germanes in the gas, r²SCAN+rVV10 with zero-point terms was off by 0.18 eV on average (8%), and missed our mark on the changes between like reactions (0.28 eV off, or about 100% of their mean size). On those molecules ωB97M-V (7%) and CCSD(T) (5%) met our marks. The highest step of one atom's removal didn't predict the measured activation energies of eight whole etches of Si and SiO₂, and missed our mark. Three of those, all by halogens or their atoms, had a stage for which no path to a stable product was found, and the other five were off by 0.8 eV on average (about 80%). These checks, and any counts of repeated searches, are from calculations in our DFT code, another code. The quickest 26 of 28 steps that were searched afresh in both codes had the same sort of outcome, though in one a search found only a part of the path. Their r²SCAN+rVV10 barriers and other energies differed by a mean 0.018 eV (under 2%), and by at most 0.05 eV but for two reaction energies (0.13 and 0.28 eV), whose searches probably found different products. The other 2 weren't compared. RPBE has no dispersion term, so can put a state that dispersion binds, as it does a large adsorbed molecule, far too high. The methods' agreement is therefore also counted without it. A value “on a cluster” is a hybrid's on the slab, corrected to the named method on a cluster that is cut from it, and so isn't independent of that hybrid's."}, {"for": ["H₂O₂"], "about": "Plane-wave PAW DFT on slabs in VASP 6.6.1, with no zero-point terms. A learned potential proposed the structures, r²SCAN+rVV10 converged them, and any other method is a single point on those. Where 17 saddles from the same search were set against experiments, mostly for small molecules on silicon and metals, r²SCAN+rVV10's energy from the gas was off by 0.38 eV on average (70% of their mean size), and too low in 16. Against seven measured activation energies of eliminations from silanes, halodisilanes and germanes in the gas, r²SCAN+rVV10 with zero-point terms was off by 0.18 eV on average (8%), and missed our mark on the changes between like reactions (0.28 eV off, or about 100% of their mean size). On those molecules ωB97M-V (7%) and CCSD(T) (5%) met our marks. The highest step of one atom's removal didn't predict the measured activation energies of eight whole etches of Si and SiO₂, and missed our mark. Three of those, all by halogens or their atoms, had a stage for which no path to a stable product was found, and the other five were off by 0.8 eV on average (about 80%). These checks, and any counts of repeated searches, are from calculations in our DFT code, another code. The quickest 26 of 28 steps that were searched afresh in both codes had the same sort of outcome, though in one a search found only a part of the path. Their r²SCAN+rVV10 barriers and other energies differed by a mean 0.018 eV (under 2%), and by at most 0.05 eV but for two reaction energies (0.13 and 0.28 eV), whose searches probably found different products. The other 2 weren't compared. RPBE has no dispersion term, so can put a state that dispersion binds, as it does a large adsorbed molecule, far too high. The methods' agreement is therefore also counted without it."}], "members": [{"member": "F₂", "note": "A path with no barrier was found. A search for the etchant's first reaction there has a record of its own. Earlier steps pressed their atoms into a tight place, and the value includes the relief of any strain there. Its path was found by leading the etchant in along one line, and a free one may react elsewhere first. Its molecule's second half binds only later, and may well land elsewhere."}, {"member": "HCl", "note": "Earlier steps pressed their atoms into a tight place, and the value includes the relief of any strain there.", "r²SCAN+rVV10": 1.24, "CCSD(T) on a cluster": 1.69, "HSE06-D3(BJ)": 1.44, "rev-vdW-DF2": 1.21, "RPBE": 1.49, "ωB97M-V on a cluster": 1.61}, {"member": "HF", "note": "Earlier steps pressed their atoms into a tight place, and the value includes the relief of any strain there.", "r²SCAN+rVV10": 1.17, "CCSD(T) on a cluster": 1.6, "HSE06-D3(BJ)": 1.41, "rev-vdW-DF2": 1.19, "RPBE": 1.41, "ωB97M-V on a cluster": 1.47}, {"member": "H₂O₂", "note": "No path was found. A search for the etchant's first reaction there has a record of its own. Earlier steps pressed their atoms into a tight place, and the value includes the relief of any strain there."}], "agreement": {"margin": 0.03, "all methods but CCSD(T) on a cluster and RPBE and ωB97M-V on a cluster": {"on_each_member's_sign": {"agree": 2, "disagree": 0}, "on_each_pair's_order": {"agree": 0, "disagree": 0, "too_close_to_tell": 1}}, "all methods": {"on_each_member's_sign": {"agree": 2, "disagree": 0}, "on_each_pair's_order": {"agree": 0, "disagree": 0, "too_close_to_tell": 1}}, "HSE06-D3(BJ) against r²SCAN+rVV10": {"on_each_member's_sign": {"agree": 2, "disagree": 0}, "on_each_pair's_order": {"agree": 0, "disagree": 0, "too_close_to_tell": 1}, "mean_difference": 0.22, "mean_absolute_difference_as_percent_of_the_mean_size": 18.3, "mean_absolute_difference_in_changes_between_members_as_percent_of_their_mean_size": 57.1}, "rev-vdW-DF2 against r²SCAN+rVV10": {"on_each_member's_sign": {"agree": 2, "disagree": 0}, "on_each_pair's_order": {"agree": 0, "disagree": 0, "too_close_to_tell": 1}, "mean_difference": -0.005, "mean_absolute_difference_as_percent_of_the_mean_size": 2.1, "mean_absolute_difference_in_changes_between_members_as_percent_of_their_mean_size": 71.4}, "CCSD(T) on a cluster against r²SCAN+rVV10": {"on_each_member's_sign": {"agree": 2, "disagree": 0}, "on_each_pair's_order": {"agree": 1, "disagree": 0}, "mean_difference": 0.44, "mean_absolute_difference_as_percent_of_the_mean_size": 36.5, "mean_absolute_difference_in_changes_between_members_as_percent_of_their_mean_size": 28.6}, "RPBE against r²SCAN+rVV10": {"on_each_member's_sign": {"agree": 2, "disagree": 0}, "on_each_pair's_order": {"agree": 1, "disagree": 0}, "mean_difference": 0.245, "mean_absolute_difference_as_percent_of_the_mean_size": 20.3, "mean_absolute_difference_in_changes_between_members_as_percent_of_their_mean_size": 14.3}, "ωB97M-V on a cluster against r²SCAN+rVV10": {"on_each_member's_sign": {"agree": 2, "disagree": 0}, "on_each_pair's_order": {"agree": 1, "disagree": 0}, "mean_difference": 0.335, "mean_absolute_difference_as_percent_of_the_mean_size": 27.8, "mean_absolute_difference_in_changes_between_members_as_percent_of_their_mean_size": 100.0}}}, {"quantity": "the largest rise on the whole way from the reactants to the products, any desorption included, in eV", "methods_and_checks": [{"for": ["F₂", "HCl", "HF"], "about": "Plane-wave PAW DFT on slabs in VASP 6.6.1, with no zero-point terms. A learned potential proposed the structures, r²SCAN+rVV10 converged them, and any other method is a single point on those. Where 17 saddles from the same search were set against experiments, mostly for small molecules on silicon and metals, r²SCAN+rVV10's energy from the gas was off by 0.38 eV on average (70% of their mean size), and too low in 16. Against seven measured activation energies of eliminations from silanes, halodisilanes and germanes in the gas, r²SCAN+rVV10 with zero-point terms was off by 0.18 eV on average (8%), and missed our mark on the changes between like reactions (0.28 eV off, or about 100% of their mean size). On those molecules ωB97M-V (7%) and CCSD(T) (5%) met our marks. The highest step of one atom's removal didn't predict the measured activation energies of eight whole etches of Si and SiO₂, and missed our mark. Three of those, all by halogens or their atoms, had a stage for which no path to a stable product was found, and the other five were off by 0.8 eV on average (about 80%). These checks, and any counts of repeated searches, are from calculations in our DFT code, another code. The quickest 26 of 28 steps that were searched afresh in both codes had the same sort of outcome, though in one a search found only a part of the path. Their r²SCAN+rVV10 barriers and other energies differed by a mean 0.018 eV (under 2%), and by at most 0.05 eV but for two reaction energies (0.13 and 0.28 eV), whose searches probably found different products. The other 2 weren't compared. RPBE has no dispersion term, so can put a state that dispersion binds, as it does a large adsorbed molecule, far too high. The methods' agreement is therefore also counted without it. A value “on a cluster” is a hybrid's on the slab, corrected to the named method on a cluster that is cut from it, and so isn't independent of that hybrid's."}, {"for": ["H₂O₂"], "about": "Plane-wave PAW DFT on slabs in VASP 6.6.1, with no zero-point terms. A learned potential proposed the structures, r²SCAN+rVV10 converged them, and any other method is a single point on those. Where 17 saddles from the same search were set against experiments, mostly for small molecules on silicon and metals, r²SCAN+rVV10's energy from the gas was off by 0.38 eV on average (70% of their mean size), and too low in 16. Against seven measured activation energies of eliminations from silanes, halodisilanes and germanes in the gas, r²SCAN+rVV10 with zero-point terms was off by 0.18 eV on average (8%), and missed our mark on the changes between like reactions (0.28 eV off, or about 100% of their mean size). On those molecules ωB97M-V (7%) and CCSD(T) (5%) met our marks. The highest step of one atom's removal didn't predict the measured activation energies of eight whole etches of Si and SiO₂, and missed our mark. Three of those, all by halogens or their atoms, had a stage for which no path to a stable product was found, and the other five were off by 0.8 eV on average (about 80%). These checks, and any counts of repeated searches, are from calculations in our DFT code, another code. The quickest 26 of 28 steps that were searched afresh in both codes had the same sort of outcome, though in one a search found only a part of the path. Their r²SCAN+rVV10 barriers and other energies differed by a mean 0.018 eV (under 2%), and by at most 0.05 eV but for two reaction energies (0.13 and 0.28 eV), whose searches probably found different products. The other 2 weren't compared. RPBE has no dispersion term, so can put a state that dispersion binds, as it does a large adsorbed molecule, far too high. The methods' agreement is therefore also counted without it."}], "members": [{"member": "F₂", "note": "No saddle was found. Its own record lists a doubt. A search for the etchant's first reaction there has a record of its own. Earlier steps pressed their atoms into a tight place, and the value includes the relief of any strain there. Its path was found by leading the etchant in along one line, and a free one may react elsewhere first. Its molecule's second half binds only later, and may well land elsewhere.", "r²SCAN+rVV10": 0.0}, {"member": "HCl", "note": "Earlier steps pressed their atoms into a tight place, and the value includes the relief of any strain there.", "r²SCAN+rVV10": 1.24, "CCSD(T) on a cluster": 1.69, "HSE06-D3(BJ)": 1.44, "rev-vdW-DF2": 1.21, "RPBE": 1.49, "ωB97M-V on a cluster": 1.61}, {"member": "HF", "note": "Earlier steps pressed their atoms into a tight place, and the value includes the relief of any strain there.", "r²SCAN+rVV10": 1.17, "CCSD(T) on a cluster": 1.6, "HSE06-D3(BJ)": 1.41, "rev-vdW-DF2": 1.19, "RPBE": 1.41, "ωB97M-V on a cluster": 1.47}, {"member": "H₂O₂", "note": "No path was found. A search for the etchant's first reaction there has a record of its own. Earlier steps pressed their atoms into a tight place, and the value includes the relief of any strain there."}], "agreement": {"margin": 0.03, "all methods but CCSD(T) on a cluster and RPBE and ωB97M-V on a cluster": {"on_each_member's_sign": {"agree": 2, "disagree": 0}, "on_each_pair's_order": {"agree": 0, "disagree": 0, "too_close_to_tell": 1}}, "all methods": {"on_each_member's_sign": {"agree": 2, "disagree": 0}, "on_each_pair's_order": {"agree": 0, "disagree": 0, "too_close_to_tell": 1}}, "HSE06-D3(BJ) against r²SCAN+rVV10": {"on_each_member's_sign": {"agree": 2, "disagree": 0}, "on_each_pair's_order": {"agree": 0, "disagree": 0, "too_close_to_tell": 1}, "mean_difference": 0.22, "mean_absolute_difference_as_percent_of_the_mean_size": 18.3, "mean_absolute_difference_in_changes_between_members_as_percent_of_their_mean_size": 57.1}, "rev-vdW-DF2 against r²SCAN+rVV10": {"on_each_member's_sign": {"agree": 2, "disagree": 0}, "on_each_pair's_order": {"agree": 0, "disagree": 0, "too_close_to_tell": 1}, "mean_difference": -0.005, "mean_absolute_difference_as_percent_of_the_mean_size": 2.1, "mean_absolute_difference_in_changes_between_members_as_percent_of_their_mean_size": 71.4}, "CCSD(T) on a cluster against r²SCAN+rVV10": {"on_each_member's_sign": {"agree": 2, "disagree": 0}, "on_each_pair's_order": {"agree": 1, "disagree": 0}, "mean_difference": 0.44, "mean_absolute_difference_as_percent_of_the_mean_size": 36.5, "mean_absolute_difference_in_changes_between_members_as_percent_of_their_mean_size": 28.6}, "RPBE against r²SCAN+rVV10": {"on_each_member's_sign": {"agree": 2, "disagree": 0}, "on_each_pair's_order": {"agree": 1, "disagree": 0}, "mean_difference": 0.245, "mean_absolute_difference_as_percent_of_the_mean_size": 20.3, "mean_absolute_difference_in_changes_between_members_as_percent_of_their_mean_size": 14.3}, "ωB97M-V on a cluster against r²SCAN+rVV10": {"on_each_member's_sign": {"agree": 2, "disagree": 0}, "on_each_pair's_order": {"agree": 1, "disagree": 0}, "mean_difference": 0.335, "mean_absolute_difference_as_percent_of_the_mean_size": 27.8, "mean_absolute_difference_in_changes_between_members_as_percent_of_their_mean_size": 100.0}}}, {"quantity": "the saddle's energy from the gas, in eV", "methods_and_checks": [{"for": ["F₂", "HCl", "HF"], "about": "Plane-wave PAW DFT on slabs in VASP 6.6.1, with no zero-point terms. A learned potential proposed the structures, r²SCAN+rVV10 converged them, and any other method is a single point on those. Where 17 saddles from the same search were set against experiments, mostly for small molecules on silicon and metals, r²SCAN+rVV10's energy from the gas was off by 0.38 eV on average (70% of their mean size), and too low in 16. Against seven measured activation energies of eliminations from silanes, halodisilanes and germanes in the gas, r²SCAN+rVV10 with zero-point terms was off by 0.18 eV on average (8%), and missed our mark on the changes between like reactions (0.28 eV off, or about 100% of their mean size). On those molecules ωB97M-V (7%) and CCSD(T) (5%) met our marks. The highest step of one atom's removal didn't predict the measured activation energies of eight whole etches of Si and SiO₂, and missed our mark. Three of those, all by halogens or their atoms, had a stage for which no path to a stable product was found, and the other five were off by 0.8 eV on average (about 80%). These checks, and any counts of repeated searches, are from calculations in our DFT code, another code. The quickest 26 of 28 steps that were searched afresh in both codes had the same sort of outcome, though in one a search found only a part of the path. Their r²SCAN+rVV10 barriers and other energies differed by a mean 0.018 eV (under 2%), and by at most 0.05 eV but for two reaction energies (0.13 and 0.28 eV), whose searches probably found different products. The other 2 weren't compared. RPBE has no dispersion term, so can put a state that dispersion binds, as it does a large adsorbed molecule, far too high. The methods' agreement is therefore also counted without it. A value “on a cluster” is a hybrid's on the slab, corrected to the named method on a cluster that is cut from it, and so isn't independent of that hybrid's."}, {"for": ["H₂O₂"], "about": "Plane-wave PAW DFT on slabs in VASP 6.6.1, with no zero-point terms. A learned potential proposed the structures, r²SCAN+rVV10 converged them, and any other method is a single point on those. Where 17 saddles from the same search were set against experiments, mostly for small molecules on silicon and metals, r²SCAN+rVV10's energy from the gas was off by 0.38 eV on average (70% of their mean size), and too low in 16. Against seven measured activation energies of eliminations from silanes, halodisilanes and germanes in the gas, r²SCAN+rVV10 with zero-point terms was off by 0.18 eV on average (8%), and missed our mark on the changes between like reactions (0.28 eV off, or about 100% of their mean size). On those molecules ωB97M-V (7%) and CCSD(T) (5%) met our marks. The highest step of one atom's removal didn't predict the measured activation energies of eight whole etches of Si and SiO₂, and missed our mark. Three of those, all by halogens or their atoms, had a stage for which no path to a stable product was found, and the other five were off by 0.8 eV on average (about 80%). These checks, and any counts of repeated searches, are from calculations in our DFT code, another code. The quickest 26 of 28 steps that were searched afresh in both codes had the same sort of outcome, though in one a search found only a part of the path. Their r²SCAN+rVV10 barriers and other energies differed by a mean 0.018 eV (under 2%), and by at most 0.05 eV but for two reaction energies (0.13 and 0.28 eV), whose searches probably found different products. The other 2 weren't compared. RPBE has no dispersion term, so can put a state that dispersion binds, as it does a large adsorbed molecule, far too high. The methods' agreement is therefore also counted without it."}], "members": [{"member": "F₂", "note": "A path with no barrier was found. A search for the etchant's first reaction there has a record of its own. Earlier steps pressed their atoms into a tight place, and the value includes the relief of any strain there. Its path was found by leading the etchant in along one line, and a free one may react elsewhere first. Its molecule's second half binds only later, and may well land elsewhere."}, {"member": "HCl", "note": "Earlier steps pressed their atoms into a tight place, and the value includes the relief of any strain there.", "r²SCAN+rVV10": 1.04, "CCSD(T) on a cluster": 1.49, "HSE06-D3(BJ)": 1.21, "rev-vdW-DF2": 1.01, "RPBE": 1.47, "ωB97M-V on a cluster": 1.41}, {"member": "HF", "note": "Earlier steps pressed their atoms into a tight place, and the value includes the relief of any strain there.", "r²SCAN+rVV10": 0.9, "CCSD(T) on a cluster": 1.37, "HSE06-D3(BJ)": 1.16, "rev-vdW-DF2": 0.94, "RPBE": 1.31, "ωB97M-V on a cluster": 1.23}, {"member": "H₂O₂", "note": "No path was found. A search for the etchant's first reaction there has a record of its own. Earlier steps pressed their atoms into a tight place, and the value includes the relief of any strain there."}], "agreement": {"margin": 0.03, "all methods but CCSD(T) on a cluster and RPBE and ωB97M-V on a cluster": {"on_each_member's_sign": {"agree": 2, "disagree": 0}, "on_each_pair's_order": {"agree": 1, "disagree": 0}}, "all methods": {"on_each_member's_sign": {"agree": 2, "disagree": 0}, "on_each_pair's_order": {"agree": 1, "disagree": 0}}, "HSE06-D3(BJ) against r²SCAN+rVV10": {"on_each_member's_sign": {"agree": 2, "disagree": 0}, "on_each_pair's_order": {"agree": 1, "disagree": 0}, "mean_difference": 0.215, "mean_absolute_difference_as_percent_of_the_mean_size": 22.2, "mean_absolute_difference_in_changes_between_members_as_percent_of_their_mean_size": 64.3}, "rev-vdW-DF2 against r²SCAN+rVV10": {"on_each_member's_sign": {"agree": 2, "disagree": 0}, "on_each_pair's_order": {"agree": 1, "disagree": 0}, "mean_difference": 0.005, "mean_absolute_difference_as_percent_of_the_mean_size": 3.6, "mean_absolute_difference_in_changes_between_members_as_percent_of_their_mean_size": 50.0}, "CCSD(T) on a cluster against r²SCAN+rVV10": {"on_each_member's_sign": {"agree": 2, "disagree": 0}, "on_each_pair's_order": {"agree": 1, "disagree": 0}, "mean_difference": 0.46, "mean_absolute_difference_as_percent_of_the_mean_size": 47.4, "mean_absolute_difference_in_changes_between_members_as_percent_of_their_mean_size": 14.3}, "RPBE against r²SCAN+rVV10": {"on_each_member's_sign": {"agree": 2, "disagree": 0}, "on_each_pair's_order": {"agree": 1, "disagree": 0}, "mean_difference": 0.42, "mean_absolute_difference_as_percent_of_the_mean_size": 43.3, "mean_absolute_difference_in_changes_between_members_as_percent_of_their_mean_size": 14.3}, "ωB97M-V on a cluster against r²SCAN+rVV10": {"on_each_member's_sign": {"agree": 2, "disagree": 0}, "on_each_pair's_order": {"agree": 1, "disagree": 0}, "mean_difference": 0.35, "mean_absolute_difference_as_percent_of_the_mean_size": 36.1, "mean_absolute_difference_in_changes_between_members_as_percent_of_their_mean_size": 28.6}}}, {"quantity": "the reaction energy, in eV", "methods_and_checks": [{"for": ["F₂", "HCl", "HF"], "about": "Plane-wave PAW DFT on slabs in VASP 6.6.1, with no zero-point terms. A learned potential proposed the structures, r²SCAN+rVV10 converged them, and any other method is a single point on those. Where 17 saddles from the same search were set against experiments, mostly for small molecules on silicon and metals, r²SCAN+rVV10's energy from the gas was off by 0.38 eV on average (70% of their mean size), and too low in 16. Against seven measured activation energies of eliminations from silanes, halodisilanes and germanes in the gas, r²SCAN+rVV10 with zero-point terms was off by 0.18 eV on average (8%), and missed our mark on the changes between like reactions (0.28 eV off, or about 100% of their mean size). On those molecules ωB97M-V (7%) and CCSD(T) (5%) met our marks. The highest step of one atom's removal didn't predict the measured activation energies of eight whole etches of Si and SiO₂, and missed our mark. Three of those, all by halogens or their atoms, had a stage for which no path to a stable product was found, and the other five were off by 0.8 eV on average (about 80%). These checks, and any counts of repeated searches, are from calculations in our DFT code, another code. The quickest 26 of 28 steps that were searched afresh in both codes had the same sort of outcome, though in one a search found only a part of the path. Their r²SCAN+rVV10 barriers and other energies differed by a mean 0.018 eV (under 2%), and by at most 0.05 eV but for two reaction energies (0.13 and 0.28 eV), whose searches probably found different products. The other 2 weren't compared. RPBE has no dispersion term, so can put a state that dispersion binds, as it does a large adsorbed molecule, far too high. The methods' agreement is therefore also counted without it. A value “on a cluster” is a hybrid's on the slab, corrected to the named method on a cluster that is cut from it, and so isn't independent of that hybrid's."}, {"for": ["H₂O₂"], "about": "Plane-wave PAW DFT on slabs in VASP 6.6.1, with no zero-point terms. A learned potential proposed the structures, r²SCAN+rVV10 converged them, and any other method is a single point on those. Where 17 saddles from the same search were set against experiments, mostly for small molecules on silicon and metals, r²SCAN+rVV10's energy from the gas was off by 0.38 eV on average (70% of their mean size), and too low in 16. Against seven measured activation energies of eliminations from silanes, halodisilanes and germanes in the gas, r²SCAN+rVV10 with zero-point terms was off by 0.18 eV on average (8%), and missed our mark on the changes between like reactions (0.28 eV off, or about 100% of their mean size). On those molecules ωB97M-V (7%) and CCSD(T) (5%) met our marks. The highest step of one atom's removal didn't predict the measured activation energies of eight whole etches of Si and SiO₂, and missed our mark. Three of those, all by halogens or their atoms, had a stage for which no path to a stable product was found, and the other five were off by 0.8 eV on average (about 80%). These checks, and any counts of repeated searches, are from calculations in our DFT code, another code. The quickest 26 of 28 steps that were searched afresh in both codes had the same sort of outcome, though in one a search found only a part of the path. Their r²SCAN+rVV10 barriers and other energies differed by a mean 0.018 eV (under 2%), and by at most 0.05 eV but for two reaction energies (0.13 and 0.28 eV), whose searches probably found different products. The other 2 weren't compared. RPBE has no dispersion term, so can put a state that dispersion binds, as it does a large adsorbed molecule, far too high. The methods' agreement is therefore also counted without it."}], "members": [{"member": "F₂", "note": "Its own record lists a doubt. A search for the etchant's first reaction there has a record of its own. Earlier steps pressed their atoms into a tight place, and the value includes the relief of any strain there.", "r²SCAN+rVV10": -7.61, "CCSD(T) on a cluster": -7.66, "HSE06-D3(BJ)": -7.34, "rev-vdW-DF2": -7.11, "RPBE": -6.36, "ωB97M-V on a cluster": -7.67}, {"member": "HCl", "note": "Earlier steps pressed their atoms into a tight place, and the value includes the relief of any strain there. It's to the lowest product found. The path's own is -0.10 eV in r²SCAN+rVV10.", "r²SCAN+rVV10": -0.22, "HSE06-D3(BJ)": -0.15, "rev-vdW-DF2": -0.13, "RPBE": 0.54}, {"member": "HF", "note": "Earlier steps pressed their atoms into a tight place, and the value includes the relief of any strain there. It's to the lowest product found. The path's own is -0.77 eV in r²SCAN+rVV10.", "r²SCAN+rVV10": -0.92, "HSE06-D3(BJ)": -0.7, "rev-vdW-DF2": -0.71, "RPBE": -0.17}, {"member": "H₂O₂", "note": "Its own record lists a doubt. A search for the etchant's first reaction there has a record of its own. Earlier steps pressed their atoms into a tight place, and the value includes the relief of any strain there. It's to the lowest product found. The first search's product gives -4.92 eV in r²SCAN+rVV10.", "r²SCAN+rVV10": -5.01, "HSE06-D3(BJ)": -4.76, "rev-vdW-DF2": -4.57, "RPBE": -3.55}], "agreement": {"margin": 0.03, "all methods but CCSD(T) on a cluster and RPBE and ωB97M-V on a cluster": {"on_each_member's_sign": {"agree": 4, "disagree": 0}, "on_each_pair's_order": {"agree": 6, "disagree": 0}}, "all methods": {"on_each_member's_sign": {"agree": 3, "disagree": 1}, "on_each_pair's_order": {"agree": 6, "disagree": 0}}, "HSE06-D3(BJ) against r²SCAN+rVV10": {"on_each_member's_sign": {"agree": 4, "disagree": 0}, "on_each_pair's_order": {"agree": 6, "disagree": 0}, "mean_difference": 0.203, "mean_absolute_difference_as_percent_of_the_mean_size": 5.9, "mean_absolute_difference_in_changes_between_members_as_percent_of_their_mean_size": 2.4}, "rev-vdW-DF2 against r²SCAN+rVV10": {"on_each_member's_sign": {"agree": 4, "disagree": 0}, "on_each_pair's_order": {"agree": 6, "disagree": 0}, "mean_difference": 0.31, "mean_absolute_difference_as_percent_of_the_mean_size": 9.0, "mean_absolute_difference_in_changes_between_members_as_percent_of_their_mean_size": 5.6}, "RPBE against r²SCAN+rVV10": {"on_each_member's_sign": {"agree": 3, "disagree": 1}, "on_each_pair's_order": {"agree": 6, "disagree": 0}, "mean_difference": 1.05, "mean_absolute_difference_as_percent_of_the_mean_size": 30.7, "mean_absolute_difference_in_changes_between_members_as_percent_of_their_mean_size": 10.0}}}, {"quantity": "the adsorption energy, in eV", "methods_and_checks": ["Plane-wave PAW DFT on slabs in VASP 6.6.1, with no zero-point terms. A learned potential proposed the structures, r²SCAN+rVV10 converged them, and any other method is a single point on those. Where 17 saddles from the same search were set against experiments, mostly for small molecules on silicon and metals, r²SCAN+rVV10's energy from the gas was off by 0.38 eV on average (70% of their mean size), and too low in 16. Against seven measured activation energies of eliminations from silanes, halodisilanes and germanes in the gas, r²SCAN+rVV10 with zero-point terms was off by 0.18 eV on average (8%), and missed our mark on the changes between like reactions (0.28 eV off, or about 100% of their mean size). On those molecules ωB97M-V (7%) and CCSD(T) (5%) met our marks. The highest step of one atom's removal didn't predict the measured activation energies of eight whole etches of Si and SiO₂, and missed our mark. Three of those, all by halogens or their atoms, had a stage for which no path to a stable product was found, and the other five were off by 0.8 eV on average (about 80%). These checks, and any counts of repeated searches, are from calculations in our DFT code, another code. The quickest 26 of 28 steps that were searched afresh in both codes had the same sort of outcome, though in one a search found only a part of the path. Their r²SCAN+rVV10 barriers and other energies differed by a mean 0.018 eV (under 2%), and by at most 0.05 eV but for two reaction energies (0.13 and 0.28 eV), whose searches probably found different products. The other 2 weren't compared. RPBE has no dispersion term, so can put a state that dispersion binds, as it does a large adsorbed molecule, far too high. The methods' agreement is therefore also counted without it. A value “on a cluster” is a hybrid's on the slab, corrected to the named method on a cluster that is cut from it, and so isn't independent of that hybrid's."], "members": [{"member": "HCl", "note": "Earlier steps pressed their atoms into a tight place, and the value includes the relief of any strain there.", "r²SCAN+rVV10": -0.21, "CCSD(T) on a cluster": -0.19, "HSE06-D3(BJ)": -0.22, "rev-vdW-DF2": -0.2, "RPBE": -0.02, "ωB97M-V on a cluster": -0.19}, {"member": "HF", "note": "Earlier steps pressed their atoms into a tight place, and the value includes the relief of any strain there.", "r²SCAN+rVV10": -0.27, "CCSD(T) on a cluster": -0.23, "HSE06-D3(BJ)": -0.25, "rev-vdW-DF2": -0.25, "RPBE": -0.1, "ωB97M-V on a cluster": -0.24}], "agreement": {"margin": 0.03, "all methods but CCSD(T) on a cluster and RPBE and ωB97M-V on a cluster": {"on_each_member's_sign": {"agree": 2, "disagree": 0}, "on_each_pair's_order": {"agree": 0, "disagree": 0, "too_close_to_tell": 1}}, "all methods": {"on_each_member's_sign": {"agree": 1, "disagree": 0, "too_close_to_tell": 1}, "on_each_pair's_order": {"agree": 0, "disagree": 0, "too_close_to_tell": 1}}, "HSE06-D3(BJ) against r²SCAN+rVV10": {"on_each_member's_sign": {"agree": 2, "disagree": 0}, "on_each_pair's_order": {"agree": 0, "disagree": 0, "too_close_to_tell": 1}, "mean_difference": 0.005, "mean_absolute_difference_as_percent_of_the_mean_size": 6.3, "mean_absolute_difference_in_changes_between_members_as_percent_of_their_mean_size": 50.0}, "rev-vdW-DF2 against r²SCAN+rVV10": {"on_each_member's_sign": {"agree": 2, "disagree": 0}, "on_each_pair's_order": {"agree": 1, "disagree": 0}, "mean_difference": 0.015, "mean_absolute_difference_as_percent_of_the_mean_size": 6.2, "mean_absolute_difference_in_changes_between_members_as_percent_of_their_mean_size": 16.7}, "CCSD(T) on a cluster against r²SCAN+rVV10": {"on_each_member's_sign": {"agree": 2, "disagree": 0}, "on_each_pair's_order": {"agree": 1, "disagree": 0}, "mean_difference": 0.03, "mean_absolute_difference_as_percent_of_the_mean_size": 12.5, "mean_absolute_difference_in_changes_between_members_as_percent_of_their_mean_size": 33.3}, "RPBE against r²SCAN+rVV10": {"on_each_member's_sign": {"agree": 1, "disagree": 0, "too_close_to_tell": 1}, "on_each_pair's_order": {"agree": 1, "disagree": 0}, "mean_difference": 0.18, "mean_absolute_difference_as_percent_of_the_mean_size": 75.0, "mean_absolute_difference_in_changes_between_members_as_percent_of_their_mean_size": 33.3}, "ωB97M-V on a cluster against r²SCAN+rVV10": {"on_each_member's_sign": {"agree": 2, "disagree": 0}, "on_each_pair's_order": {"agree": 1, "disagree": 0}, "mean_difference": 0.025, "mean_absolute_difference_as_percent_of_the_mean_size": 10.4, "mean_absolute_difference_in_changes_between_members_as_percent_of_their_mean_size": 16.7}}}]}